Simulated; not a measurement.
{"formula": "Ba2YIrO6", "space_group": "Fm-3m", "property": "magnetic ordering temperature, exchange couplings and magnons", "method": {"name": "r²SCAN linear response, with a classical Monte Carlo", "program": "The DFT code and UppASD 6.0.2"}, "notes": ["These values belong to the calculated collinear order, which may well not be the real one, and another order would have others.", "The spins are turned slightly, with all the electrons free to relax, and the energy is mapped on E = −Σ J e·e over pairs of unit vectors, so a positive J favours parallel spins.", "The Curie–Weiss temperature is much rougher than an ordering temperature, and can have the wrong sign where couplings compete.", "A coupling's neighbours are the number of such pairs that an atom of its first site has, on average.", "The values leave out spin–orbit coupling.", "The remaining notes are on the crystal's structure and ground state.", "Without a U, r²SCAN can turn an insulating oxide or halide with moments into a metal.", "The magnetic orders were compared without spin–orbit coupling, which is strong on Ir, and can change which is lowest.", "r²SCAN can give a metal moments that are too large, or that the real one lacks, and can choose the wrong order."], "caution": "Some of these results are doubtful; see the notes after them.", "values": {"curie_temperature_K": 248, "mean_field_temperature_K": 327, "curie_weiss_temperature_K": 327, "model_keeps_the_order": true, "magnon_bandwidth_meV": 121, "spin_wave_stiffness_meV_Å2": 399, "exchange_stiffness_pJ_per_m": 2.2, "mean_spins_with_what_they_induce_μB": {"Ir": 2.0}, "chief_couplings": [{"pair": "Ir–Ir", "distance_Å": 5.91, "neighbours": 12, "J_meV": 7.97}, {"pair": "Ir–Ir", "distance_Å": 8.36, "neighbours": 6, "J_meV": -1.11}, {"pair": "Ir–Ir", "distance_Å": 10.23, "neighbours": 24, "J_meV": -0.18}]}, "structure": {"cell": {"a": 8.355}, "sites": [["Ba", "8c", 0.25, 0.25, 0.25], ["Y", "4a", 0, 0, 0], ["Ir", "4b", 0.5, 0.5, 0.5], ["O", "24e", 0.2649, 0, 0]], "relaxed_in": "r²SCAN", "starting_structure": "a calculated one from the Materials Project"}, "measured": ["Measurements find no magnetic order, down to 0.3 K, by muon spin rotation, on crushed single crystals (Hammerath et al., arXiv:1707.06027, 2017)."], "ground_state": {"method": "r²SCAN", "program": "dft", "energy_above_hull_meV_per_atom": 0, "magnetic_order": "ferromagnetic"}, "notes_on_the_results": {"notes": ["An oxide or a halide without a gap is often a false metal, whose couplings can be far from the real crystal's.", "In this calculation it is a metal. The moment on O (0.14 μB) counts as induced, and not as a spin. Induced moments are by Hirshfeld's partitioning.", "All of one atom's couplings add up to: Ir +84.5 meV. The model fades them out between 12 and 24 Å, and each sum is of the faded ones, though the chief couplings are given whole.", "In the model this order is stable against every small turn, so no spiral, canting or other order lies lower.", "The magnons are from linear spin-wave theory without anisotropy. The higher magnons would be broadened by the electrons' spin flips.", "The response is on a k-mesh of 729 points, with a smearing of 0.1 eV.", "A metal's distant couplings converge slowly. In our test on 142 metals of up to 16 atoms, by the force theorem, a k-mesh 1.5 times as fine, with the couplings faded out by 36 Å, changed the mean-field temperature by a median 1%. It changed those stiffnesses and magnon speeds that we would give as values by a median 3%, and one in ten by over 14%, and it reversed the order's stability against small turns in 9 of the metals.", "The remaining notes are on the crystal's structure and ground state.", "The Ir ions lie on a symmetry axis and, by a rough count from the net moment, may have their d level partly filled. Uniform strains that split it led to no clearly lower state, but no run started from a Jahn–Teller distortion that alternates from ion to ion. So r²SCAN could have missed a gap that needs such a distortion, or an order of the orbitals or charges.", "By the formula's charges, its Ir has four 5d electrons, and in an octahedron spin–orbit coupling usually leaves such an ion with no moment (J = 0). So the real crystal may well have no moments on Ir, and no order of them. In our tests K₂OsBr₆ and Ba₂YIrO₆ kept their moments even with the coupling, though both are really non-magnetic (Warzanowski et al., doi:10.1103/PhysRevB.108.125120, 2023; and Hammerath et al., arXiv:1707.06027, 2017)."]}, "run_times": {"this_property": ["r²SCAN single point with exchange couplings (10 atoms, 9×9×9 k-mesh, spin-polarised): 3.9 min on 4 vCPUs (Intel Xeon).", "UppASD, classical Heisenberg Monte Carlo temperature scan with the model's ground state and spin waves (1 spin and 190 couplings per cell, supercells of some thousands of spins): 1.8 min on 2 vCPUs (AMD EPYC).", "Together these used 19 vCPU-minutes."]}}